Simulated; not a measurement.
{"formula": "Ba2InTaO6", "space_group": "Fm-3m", "property": "Bader charges", "method": {"name": "r²SCAN, with Bader's analysis of the density", "program": "our DFT code", "known_error": "In our tests on over 100 crystals, our DFT code's and VASP's mean charges of an element differed by 0.01 e in the median, and by about 0.3 e at most, in perchlorates, where our DFT code's match a calculation with all the electrons."}, "notes": ["A Bader charge is not an oxidation state: in a salt it's usually smaller, and in an alloy it also counts how the atoms share the space.", "Our own script averages the atoms' charges, and gives any maximum of the density on a bond between two like atoms of a non-metal or metalloid to those atoms.", "The values leave out spin–orbit coupling.", "The remaining notes are on the crystal's structure and ground state.", "In a wide-gap oxide of Ti, V, Nb, Ta, Mo or W, the gap in r²SCAN is typically 0 to 15% below the measured edge of absorption, by our tests."], "values": {"mean_charges_e": {"Ba": 1.59, "In": 1.99, "Ta": 2.99, "O": -1.36}, "mean_basin_volumes_Å3": {"Ba": 22.0, "In": 11.1, "Ta": 8.8, "O": 13.2}}, "structure": {"cell": {"a": 8.305}, "sites": [["Ba", "8c", 0.25, 0.25, 0.25], ["In", "4a", 0, 0, 0], ["Ta", "4b", 0.5, 0.5, 0.5], ["O", "24e", 0.2604, 0, 0]], "relaxed_in": "r²SCAN", "starting_structure": "a calculated one from the Materials Project"}, "ground_state": {"method": "r²SCAN", "program": "our DFT code", "energy_above_hull_meV_per_atom": 0, "magnetic_order": "none"}, "run_times": {"this_property": ["Our DFT code, r²SCAN single point with Bader charges (10 atoms, 7×7×7 k-mesh): 7 s on 4 vCPUs (AMD EPYC)."]}}